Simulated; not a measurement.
{"material": "amorphous Si₆₆N₃₄ at 2.551 g/cm³", "nominal_atomic_percent": {"N": 34.0, "Si": 66.0}, "how_its_cells_were_made": "Learned potentials (NEPs) cooled 6 melts of about 100 atoms (starting temperature 3000 to 3900 K) at 5.3 to 97 K/ps, at the stated density. Of several coolings of each, the amorphous one of lowest energy was annealed by the learned potential PET-MAD. The amorphous ones were 6 from NEP89. VASP, in r²SCAN+rVV10 without spin, then relaxed each glass's atoms at 0 K. Springs hindered gas molecules from forming while it was hot. The density is an input. So fast a quench leaves far more dangling bonds than a real film has, and the composition may really crystallise or unmix.", "cell": "Number 4 of 6. One cell's values scatter about the glass's.", "atoms_in_the_cell": {"N": 34, "Si": 66}, "structure": {"method": "A learned potential's quench, last relaxed in r²SCAN+rVV10 by our DFT code.", "cubic_cell_side_angstrom": 11.489, "positions_angstrom": {"N": [[6.26, 2.15, 0.73], [7.45, 6.52, 11.05], [9.98, 7.74, 10.8], [7.77, 9.15, 0.6], [2.68, 1.53, 5.98], [6.68, 11.43, 5.01], [6.08, 2.33, 9.31], [8.14, 9.48, 6.4], [1.15, 11.11, 4.25], [1.95, 2.35, 3.62], [11.3, 9.38, 8.89], [1.49, 10.89, 7.25], [7.05, 0.06, 7.93], [5.0, 4.96, 0.05], [6.82, 11.41, 10.78], [9.65, 11.22, 4.71], [1.92, 9.28, 2.32], [4.13, 10.29, 4.14], [10.78, 9.15, 3.2], [9.15, 7.18, 1.96], [3.82, 3.04, 1.63], [8.41, 1.72, 6.38], [9.65, 7.57, 7.79], [8.56, 9.68, 9.33], [3.09, 0.3, 2.25], [9.12, 7.47, 4.82], [7.94, 9.4, 3.4], [11.06, 9.26, 6.0], [6.15, 11.11, 2.19], [4.23, 4.01, 5.5], [4.69, 1.6, 3.97], [11.32, 1.8, 5.52], [5.37, 1.91, 6.73], [10.02, 11.35, 7.45]], "Si": [[4.46, 7.14, 9.57], [8.57, 7.59, 0.36], [0.2, 1.05, 10.51], [5.37, 3.6, 1.08], [9.75, 1.77, 1.68], [0.31, 4.71, 1.76], [11.12, 10.21, 4.51], [6.81, 0.98, 6.45], [0.22, 9.39, 1.73], [8.23, 10.37, 10.93], [11.39, 3.63, 5.48], [5.84, 0.47, 0.67], [3.45, 5.33, 10.67], [3.85, 5.09, 4.19], [5.4, 0.02, 3.78], [9.89, 0.89, 5.99], [10.93, 4.05, 7.7], [8.7, 3.06, 7.49], [7.61, 5.63, 9.49], [9.87, 8.52, 9.25], [2.73, 2.4, 0.31], [2.57, 10.55, 3.29], [2.64, 7.89, 8.39], [9.42, 5.86, 7.98], [6.83, 9.49, 2.06], [11.4, 10.25, 7.43], [9.61, 8.32, 6.23], [7.43, 6.72, 5.02], [3.07, 7.16, 4.91], [5.21, 7.71, 2.01], [4.87, 2.88, 8.21], [0.39, 2.56, 0.83], [5.97, 6.47, 7.92], [6.45, 8.36, 6.38], [6.13, 0.57, 9.31], [5.72, 6.6, 0.0], [8.32, 2.5, 3.43], [1.56, 4.06, 3.76], [7.57, 4.32, 2.09], [3.03, 9.92, 7.36], [9.29, 8.28, 3.29], [3.4, 1.89, 2.84], [7.57, 3.24, 9.54], [0.15, 7.82, 0.03], [9.59, 5.49, 2.37], [2.12, 11.02, 10.43], [5.98, 5.85, 3.24], [7.93, 2.75, 0.36], [10.24, 11.27, 0.44], [2.86, 3.31, 9.67], [3.5, 0.23, 0.55], [2.75, 7.7, 2.46], [0.83, 2.5, 8.78], [8.09, 10.45, 4.76], [8.17, 4.94, 6.24], [2.16, 6.08, 6.93], [1.22, 8.96, 9.84], [2.18, 1.0, 7.55], [9.48, 4.31, 4.38], [4.22, 2.27, 5.5], [1.35, 1.27, 4.86], [4.32, 4.93, 7.03], [3.84, 0.01, 8.88], [1.76, 6.24, 0.76], [8.46, 10.59, 7.86], [4.27, 9.16, 5.49]]}}, "density": {"method": "It's an input.", "g_per_cm3": 2.55}, "pressure": {"method": "The static pressure at that density, in r²SCAN+rVV10 by our DFT code.", "known_error": "It was within 1.5 GPa of VASP's in 19 films. It depends on the quench, and isn't a prediction of a deposited film's stress.", "gpa": -2.8}, "thermal_conductivity": {"method": "Calculated by the harmonic theory of Allen and Feldman, in r²SCAN+rVV10 without spin, by our plane-wave PAW DFT code. That relaxed the cell's atoms again at its volume, to 0.003 eV/Å, and found its force constants by perturbation theory, at 500 eV and the k-point (¼, ¼, ¼). They were interpolated to 4×4×4 wavevectors. The long-ranged forces of the Born charges are left out in this cell, where the filled and empty levels at that k-point, which may be a defect's, lie within 0.5 eV, and the levels there are smeared by 0.05 eV. A mode's diffusivity sums its couplings to the others by the heat flux, and we gave that sum's delta function a Gaussian's standard deviation of 1.4 meV, which is four spacings of the lower half of the modes. The modes have Bose–Einstein statistics, and the structure is frozen at every temperature. Anharmonicity, the long free paths of sound waves, any electrons' heat and a film's interfaces are left out.", "known_error": "It failed its check, and can read far too low. For 17 films of silicon nitride, silicon and carbon at room temperature, it gave a median 0.7 of the measured value, and 0.4 to 1.0 for eight in ten. It told them apart no better than one constant does. Hydrogenated silicon came out at a third of the measured value, and a bulk diamond-like carbon at under a tenth. Three carbon films read 0.8 to 1.5 at room temperature, and 0.4 to 0.9 at 100 K.", "cautions": ["Some of these results are doubtful; see the notes after them."], "at_300_k_w_per_m_k": 0.882, "along_x_y_and_z_at_300_k_w_per_m_k": [0.893, 0.828, 0.924], "by_temperature_w_per_m_k": {"100 K": 0.424, "150 K": 0.618, "200 K": 0.744, "250 K": 0.826, "300 K": 0.882, "400 K": 0.948, "500 K": 0.984, "600 K": 1.01}, "notes_on_the_results": {"cautions": ["In this cell, halving or doubling the Gaussian changes the value at 100 K by 16%."]}}, "run_times": ["r²SCAN+rVV10 relaxation, perturbation theory and Allen–Feldman sums in our DFT code (100 atoms): 585 s on 16 vCPUs (AMD EPYC)."]}